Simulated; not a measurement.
{"material": "amorphous W₅₃B₃₇N₅Ta₅", "nominal_atomic_percent": {"B": 37.0, "N": 5.0, "Ta": 5.0, "W": 53.0}, "how_its_cells_were_made": "The learned potential PET-MAD-S 1.6 cooled 6 melts of about 100 atoms (starting temperature 4400 to 4500 K) at 120 K/ps, with its pressure corrected to DFT's, to 45% of their starting temperature, and then to 300 K in a few ps. VASP, in r²SCAN at one k-point, without spin, then relaxed each glass's atoms and volume at 0 K. Springs keep nitrogen atoms from pairing while a cell is hot, so a real melt might lose that nitrogen as gas. So fast a quench leaves more disorder than a real glass has, and the composition may really crystallise or unmix.", "cell": "Number 2 of 6. One cell's values scatter about the glass's.", "atoms_in_the_cell": {"B": 38, "N": 5, "Ta": 5, "W": 54}, "structure": {"method": "A learned potential's quench, relaxed in r²SCAN by VASP.", "cubic_cell_side_angstrom": 10.712, "positions_angstrom": {"B": [[1.7, 7.15, 2.93], [3.22, 0.57, 2.07], [4.53, 3.38, 7.04], [3.3, 4.6, 6.9], [9.91, 3.37, 8.08], [5.94, 6.96, 4.49], [0.7, 2.81, 5.04], [3.91, 6.38, 6.74], [0.69, 7.33, 9.12], [0.5, 7.3, 4.39], [4.72, 0.66, 8.99], [7.16, 3.9, 4.9], [6.94, 7.07, 7.94], [7.37, 1.8, 9.57], [4.25, 6.97, 9.63], [6.33, 4.69, 10.13], [7.58, 0.37, 3.53], [8.8, 7.62, 0.56], [4.54, 7.28, 5.46], [2.21, 10.2, 6.02], [3.87, 9.66, 6.23], [1.43, 0.11, 4.62], [5.99, 0.86, 10.33], [9.78, 0.09, 9.97], [8.15, 9.69, 4.53], [7.84, 0.62, 1.78], [7.84, 7.04, 1.94], [9.55, 10.63, 6.51], [10.28, 6.62, 0.12], [6.95, 8.65, 8.76], [0.61, 2.76, 8.84], [4.35, 7.29, 0.66], [10.33, 3.05, 3.74], [4.55, 9.4, 3.26], [10.66, 4.93, 0.98], [3.35, 4.45, 3.99], [9.56, 4.96, 7.34], [1.72, 0.02, 1.2]], "N": [[8.04, 4.11, 2.02], [5.25, 4.38, 1.86], [8.51, 1.88, 1.38], [2.71, 4.74, 1.36], [3.48, 3.17, 10.04]], "Ta": [[6.49, 6.95, 10.35], [0.04, 8.91, 0.3], [9.0, 7.21, 8.95], [6.78, 5.27, 3.09], [6.58, 2.86, 0.97]], "W": [[5.74, 9.19, 5.02], [9.49, 2.59, 10.35], [1.53, 3.35, 0.28], [0.06, 5.01, 9.38], [1.42, 1.71, 2.94], [8.22, 7.47, 4.34], [10.63, 9.44, 8.24], [4.0, 2.84, 2.53], [7.94, 4.19, 8.79], [5.07, 4.91, 5.34], [2.8, 8.49, 4.41], [2.25, 8.15, 7.04], [10.67, 6.84, 6.76], [2.77, 2.62, 8.22], [5.37, 5.42, 8.1], [4.7, 1.11, 6.61], [10.15, 6.76, 2.37], [5.84, 8.04, 2.26], [2.97, 2.89, 5.29], [1.0, 4.11, 6.9], [8.43, 9.24, 2.32], [2.92, 10.49, 8.16], [5.08, 9.35, 10.23], [0.16, 9.19, 5.56], [7.58, 0.71, 5.77], [7.89, 9.86, 10.45], [2.29, 5.91, 5.23], [10.16, 5.16, 4.71], [0.52, 9.24, 2.98], [3.56, 1.25, 0.07], [4.95, 8.18, 7.74], [9.25, 3.03, 5.97], [7.75, 5.74, 6.29], [6.66, 3.03, 6.82], [6.65, 0.11, 8.19], [8.12, 8.79, 6.74], [3.02, 8.87, 1.74], [1.08, 0.81, 9.81], [4.27, 5.0, 0.01], [8.48, 5.25, 0.52], [9.09, 1.26, 8.18], [8.24, 2.63, 3.33], [1.78, 6.43, 0.6], [2.51, 6.0, 8.5], [1.3, 4.4, 2.88], [3.61, 0.4, 4.21], [2.55, 8.57, 9.8], [0.82, 1.15, 6.75], [10.23, 0.72, 1.41], [10.01, 0.84, 4.34], [5.54, 0.17, 1.9], [5.86, 2.0, 4.16], [5.38, 2.82, 9.14], [3.93, 5.96, 2.62]]}}, "density": {"method": "The volume that VASP's r²SCAN gave after the learned potential's quench.", "known_error": "Against 31 measured amorphous metals it was 3% high on average, and its root-mean-square error in a change was 9%.", "g_per_cm3": 15.3}, "resistivity": {"method": "Calculated by the Kubo–Greenwood formula, in r²SCAN without spin, by our plane-wave PAW DFT code, at 500 eV on a shifted 3×3×3 mesh. The formula's delta function is broadened to a half-width of 0.1 eV at 1/e of its height. The conductivity is averaged over the axes. The structure is VASP's relaxed one, with no thermal motion, so the temperature enters only by the Fermi function. Spin–orbit coupling, localisation beyond the cell, and a real sample's impurities, voids and surfaces are left out.", "known_error": "It narrowly missed our bar on 93 measured amorphous metals with under 40% of Mn, Fe and Co. It was about 10% low on average, and the root-mean-square error of the logarithm was 26% (32% among films), against 53% for one constant. By a split made afterwards, the 71 that are based on transition metals give 21% against 28%, with 83% of clearly different pairs in the right order, where our bar is 85%. All ten that measure over 300 µΩ cm came out at 0.4 to 0.7 of that. Only one of the 93 held nitrogen, and none was a boride or phosphide of an early transition metal.", "cautions": ["Some of these results are doubtful; see the notes after them."], "at_300_k_microohm_cm": 175.0, "at_other_broadenings_microohm_cm": {"0.05 eV": 176.0, "0.2 eV": 172.0, "0.4 eV": 161.0}, "notes_on_the_results": {"cautions": ["In this cell, the program found no broadening at which the conductivity is level at 300 K.", "Among the checked alloys that were calculated at 100 to 200 µΩ cm, one constant did as well as this method (22%), so a small difference from another such alloy may not be real."]}}, "density_of_states": {"method": "Our sums over the same levels, in r²SCAN without spin, by our plane-wave PAW DFT code, each broadened by exp(−x²/s²) with s = 0.15 eV, and counting both spins.", "known_error": "It wasn't checked against measurements. A measured Sommerfeld coefficient is larger than the bare one, by the electrons' coupling to vibrations and spins.", "at_the_fermi_level_per_ev_and_atom": 0.41}, "run_times": ["r²SCAN ground state and Kubo–Greenwood sums in our DFT code (102 atoms): 151 s on 16 vCPUs (AMD EPYC)."]}